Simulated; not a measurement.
{"property": "core-level binding energies and their shifts (XPS)", "surface": "α-cristobalite SiO₂(101) with 4.9 single silanols per nm²", "species": "What this step leaves on the surface.", "step": "First ligand exchange, on α-cristobalite SiO₂(101) with 4.9 single silanols per nm²: Sb(OEt)₃ binds at O–H and loses OEt as EtOH", "equation": "O–H* + Sb(OEt)₃ → O–Sb(OEt)₂* + EtOH", "notation": "A star marks what is bound to the surface. OEt is ethoxo.", "molecules": ["Sb(OEt)₃, triethoxoantimony", "EtOH, ethanol"], "structure_from": "r²SCAN+rVV10 in our DFT code relaxed it, after a search with a learned potential. In that functional the step's energy is -0.96 eV, where a negative one is downhill. That doesn't show that the step occurs, and the product may have lower forms.", "series": ["Core levels after a step on several surfaces: Sb(OEt)₃ binds at X–H and loses OEt as EtOH, changing the surface", "Core levels after a step on α-cristobalite SiO₂(101) with 4.9 single silanols per nm²: M(OEt)₃ binds at O–H and loses OEt as EtOH, changing the central atom M", "Core levels after a step on α-cristobalite SiO₂(101) with 4.9 single silanols per nm²: SbL₃ binds at O–H and loses L as HL, changing the ligand L"], "slab": "The slab was cut from the bulk crystal, with two sheets of tetrahedra. Its lowest layers are held at the bulk's places, and their cut bonds are capped with H. Its top was annealed with the learned potential PET-MAD-S 1.6, and r²SCAN+rVV10 then chose among several forms. Here its cell has 66 O, 32 Si, 25 H, Sb and 4 C in all, on 1.63 nm², which makes 0.61 of the added species per nm².", "definition": "A binding energy is the energy that takes one electron out of that atom's core shell, with the other electrons relaxed and the nuclei held, as in the main line of an X-ray photoelectron spectrum (XPS). It counts from the clean face's vacuum level, with the substrate's own lines held where they are on the clean face, as spectra are aligned in practice. A measured spectrum counts from the sample's Fermi level, and so lies several eV lower, so it's the distances between the lines here, the substrate's included, that compare with one. A shift is this line less the other, so that a positive one is a higher binding energy. Its initial-state part is the change in the depth of the shell's Kohn–Sham level without a hole, and its final-state part is the rest, which is negative where the hole is better screened. Satellites, multiplets and vibrations are left out.", "method": "Plane-wave PAW DFT in VASP 6.6.1, in r²SCAN, HSE06 and PBEsol, all on that one structure, with a cutoff of 450 eV, real-space projectors, Gaussian smearing of 0.05 eV, the Γ point, and the Coulomb kernel cut off across the vacuum. The PAW files are O, Si_GW, H, Sb_d_GW and C. Each energy is the difference of two self-consistent total energies, with and without the hole (ΔSCF). The hole is spherical and has no spin, and the rest of the core is frozen. The runs have no spin. The electron leaves the slab. Our own classical correction turns the thin slab, with a hole in every cell, into a thick solid with one hole. It treats the hole as a charge in a layered dielectric (after Komsa and Pasquarello, Phys. Rev. Lett. 110, 095505, 2013), whose permittivity is the slab's own answer to a field in r²SCAN. With a hole the bands' fillings are held, with few or no empty bands, so VASP's warnings of too few bands and of their order are expected. The energy is minimised until a step gains under 3 meV, or for at most 16 steps (twice, if those still gain over 30), in PBEsol from the ground state's orbitals, and then in each other functional from the last one's. That aims at the state which grows out of the ground state, though where the hole pulls an empty level down, electrons can drift into it. Charges are Bader's, from critic2, and count the hole's own. They're only a rough guide to a shift, since a hole makes its atom's basin swell, and the border between two atoms of one element moves easily. So a species' gain of Bader electrons overstates what the hole draws from the slab, most of all where its atom is bonded to the surface. A bond here is a distance within about 0.4 Å of the sum of two covalent radii.", "scale": "The calculation gives only differences, so each functional is made to match one measured line of each element, which no shift depends on: Sb 3d5/2 at 528.2 eV from the Fermi level in antimony (as given by the X-Ray Data Booklet), with HSE06 made to match r²SCAN on SbH3 gas instead; O 1s at 539.9 eV in H2O gas (as given by Ozaki et al., 2016); C 1s at 290.84 eV in CH4 gas (as given by Wang and Chong, 2025); Si 2p3/2 at 107.1 eV in SiH4 gas (our estimate from the 107.3 eV that Ozaki et al., 2016 give for Si 2p, which we take for the doublet's centre). ", "known_errors": "Our lab check was on OH, water and small molecules on oxides, half of them on TiO₂. r²SCAN missed 14 measured shifts between two lines of one element in one sample by 0.30 eV on average, or 11% of their mean size (HSE06 by 0.31 eV and PBEsol by 0.29 eV), and by 1.1 at most, and had the right sign in 14 of the 14 of 0.2 eV or more. It missed 4 distances between lines of unlike elements by 0.34 eV on average, or 0.16% (HSE06 by 0.26 eV and PBEsol by 0.53 eV), and by 0.5 at most. That met our own marks. It had no case like this one, with such a species on this sort of substrate, so these values' errors may be larger. The scale of Sb is set in a metallic crystal, and carries over to other materials less well. On such scales r²SCAN's binding energies of gases were off from measurements by -0.1 to +0.1 eV for Sn, -1.2 to -0.3 eV for Ti, -1.1 to -0.3 eV for Cr, +0.3 to +0.4 eV for Fe and +0.2 to +0.9 eV for Co (at most 0.3%), and no other element was tested. A distance between such a line and another element's has that error too, and shifts between like compounds should be surer. On the molecules by which we chose the PAW files, r²SCAN's shifts differed on average from those of all-electron PySCF, whose whole core relaxes, by 0.01 eV for Sb (0%; 3 molecules; 0.03 eV in the final-state part alone), 0.03 eV for O (2%; 8 molecules; 0.05 eV in the final-state part alone), 0.05 eV for C (1%; 10 molecules; 0.03 eV in the final-state part alone) and 0.18 eV for Si (7%; 6 molecules; 0.11 eV in the final-state part alone). In tests on a few insulators and semiconductors, a line moved by 0.03 eV on average and 0.16 at most with the holes twice as far apart, at the same coverage (21 holes, in PBEsol); by 0.03 eV on average and 0.10 at most with a thicker slab (9 holes, in PBEsol); by 0.01 eV on average and 0.08 at most with a finer k-mesh (15 holes, in PBEsol); by 0.03 eV on average and 0.13 at most with a cutoff of 600 eV and exact projectors (9 holes, in r²SCAN). Between our thin slabs of one compound, the distance of the substrate's own lines from each other varies by up to about 0.4 eV (0.7 in SrTiO₃). No shift of a surface species from a free molecule was checked against measurements, and such a one also has the error of the face's vacuum level. The lines are for this coverage, and include the field of the species in the other cells. In three PBEsol tests outside metals, a quarter of the coverage moved a line by 0.14 to 0.37 eV, or 14 to 27% of the species' change to the vacuum level. A line also depends on its structure: bonds 0.02 Å shorter moved one molecule's Hf 4f by 0.22 eV.", "substrate": {"about": "Its own lines are of a hole on one atom near the clean slab's middle, which is only 4 Å under its outermost atoms, moved by their initial-state shifts to the mean of that element's atoms there.", "binding_energy_eV": {"Si 2p3/2": {"r²SCAN": 108.64, "HSE06": 108.69, "PBEsol": 108.4}, "O 1s": {"r²SCAN": 537.97, "HSE06": 537.95, "PBEsol": 537.94}}, "electronic_permittivity_in_the_slab's_middle_in_r²SCAN": 2.2, "change_of_the_vacuum_level_from_the_clean_face's_in_r²SCAN_eV": -0.31}, "lines": [{"line": "Sb 3d5/2", "atom": "Sb1", "which_is": "Sb in C4H10O2Sb, bonded to 2 O, and to O of the surface", "atoms_like_it_with_itself": 1, "bond_lengths_ang": {"O": [1.94, 1.98], "surface O": [1.95]}, "height_over_the_clean_face's_outermost_heavy_atom_ang": 1.4, "doubt": "Its energy was slow to settle, probably as electrons drifted into a level that the hole pulls down. So every functional's value may include some or all of that transfer, and a measured line may be split, or lie higher. ", "binding_energy_eV": {"r²SCAN": 536.12, "HSE06": 536.27, "PBEsol": 536.04}, "shifts": [{"from": "free Sb(OEt)3's Sb bonded to 3 O", "eV": {"r²SCAN": 0.23, "HSE06": 0.24, "PBEsol": 0.21}, "initial-state_part_in_r²SCAN_eV": 0.78, "final-state_part_in_r²SCAN_eV": -0.55}], "in_r²SCAN": {"bader_charge_without_and_with_the_hole_e": [1.94, 2.35], "species'_gain_of_bader_electrons_with_the_hole": 0.23, "correction_for_the_hole's_images_already_included_eV": 2.18}}, {"line": "O 1s", "atom": "O2", "which_is": "O in C4H10O2Sb, bonded to C and Sb", "atoms_like_it_with_itself": 1, "bond_lengths_ang": {"C": [1.43], "Sb": [1.94]}, "height_over_the_clean_face's_outermost_heavy_atom_ang": 2.3, "doubt": "Its energy was slow to settle, probably as electrons drifted into a level that the hole pulls down. So every functional's value may include some or all of that transfer, and a measured line may be split, or lie higher. ", "binding_energy_eV": {"r²SCAN": 536.82, "HSE06": 536.81, "PBEsol": 536.98}, "shifts": [{"from": "the substrate's own line", "eV": {"r²SCAN": -1.15, "HSE06": -1.14, "PBEsol": -0.96}, "initial-state_part_in_r²SCAN_eV": -0.53, "final-state_part_in_r²SCAN_eV": -0.62}, {"from": "free Sb(OEt)3's O bonded to C and Sb", "eV": {"r²SCAN": -0.14, "HSE06": -0.13, "PBEsol": -0.12}, "initial-state_part_in_r²SCAN_eV": 0.44, "final-state_part_in_r²SCAN_eV": -0.58}], "in_r²SCAN": {"bader_charge_without_and_with_the_hole_e": [-1.19, -0.7], "species'_gain_of_bader_electrons_with_the_hole": 0.13, "correction_for_the_hole's_images_already_included_eV": 2.24}}, {"line": "O 1s", "atom": "O3", "which_is": "O in C4H10O2Sb, bonded to C and Sb", "atoms_like_it_with_itself": 1, "bond_lengths_ang": {"C": [1.44], "Sb": [1.98]}, "hydrogen_bonds": ["accepted from O, 1.65 Å from the H"], "height_over_the_clean_face's_outermost_heavy_atom_ang": 1.4, "doubt": "Its energy was slow to settle, probably as electrons drifted into a level that the hole pulls down. So every functional's value may include some or all of that transfer, and a measured line may be split, or lie higher. ", "binding_energy_eV": {"r²SCAN": 537.19, "HSE06": 537.16, "PBEsol": 537.33}, "shifts": [{"from": "the substrate's own line", "eV": {"r²SCAN": -0.78, "HSE06": -0.79, "PBEsol": -0.61}, "initial-state_part_in_r²SCAN_eV": -0.1, "final-state_part_in_r²SCAN_eV": -0.68}, {"from": "free Sb(OEt)3's O bonded to C and Sb", "eV": {"r²SCAN": 0.23, "HSE06": 0.22, "PBEsol": 0.24}, "initial-state_part_in_r²SCAN_eV": 0.86, "final-state_part_in_r²SCAN_eV": -0.63}], "in_r²SCAN": {"bader_charge_without_and_with_the_hole_e": [-1.19, -0.71], "species'_gain_of_bader_electrons_with_the_hole": 0.14, "correction_for_the_hole's_images_already_included_eV": 2.2}}, {"line": "C 1s", "atom": "C4", "which_is": "C in C4H10O2Sb, bonded to 2 H, O and C", "atoms_like_it_with_itself": 1, "bond_lengths_ang": {"H": [1.09, 1.1], "O": [1.43], "C": [1.51]}, "height_over_the_clean_face's_outermost_heavy_atom_ang": 1.9, "doubt": "Its energy was slow to settle, probably as electrons drifted into a level that the hole pulls down. So every functional's value may include some or all of that transfer, and a measured line may be split, or lie higher. ", "binding_energy_eV": {"r²SCAN": 291.49, "HSE06": 291.5, "PBEsol": 291.55}, "shifts": [{"from": "free Sb(OEt)3's C bonded to 2 H, O and C", "eV": {"r²SCAN": -0.3, "HSE06": -0.31, "PBEsol": -0.25}, "initial-state_part_in_r²SCAN_eV": 0.24, "final-state_part_in_r²SCAN_eV": -0.54}], "in_r²SCAN": {"bader_charge_without_and_with_the_hole_e": [0.54, -0.55], "species'_gain_of_bader_electrons_with_the_hole": 0.08, "correction_for_the_hole's_images_already_included_eV": 2.24}}, {"line": "C 1s", "atom": "C5", "which_is": "C in C4H10O2Sb, bonded to 2 H, O and C", "atoms_like_it_with_itself": 1, "bond_lengths_ang": {"H": [1.1, 1.1], "O": [1.44], "C": [1.51]}, "height_over_the_clean_face's_outermost_heavy_atom_ang": 2.1, "doubt": "Its energy was slow to settle, probably as electrons drifted into a level that the hole pulls down. So every functional's value may include some or all of that transfer, and a measured line may be split, or lie higher. ", "binding_energy_eV": {"r²SCAN": 291.96, "HSE06": 291.99, "PBEsol": 292.0}, "shifts": [{"from": "free Sb(OEt)3's C bonded to 2 H, O and C", "eV": {"r²SCAN": 0.17, "HSE06": 0.18, "PBEsol": 0.2}, "initial-state_part_in_r²SCAN_eV": 0.66, "final-state_part_in_r²SCAN_eV": -0.49}], "in_r²SCAN": {"bader_charge_without_and_with_the_hole_e": [0.49, -0.56], "species'_gain_of_bader_electrons_with_the_hole": 0.1, "correction_for_the_hole's_images_already_included_eV": 2.25}}, {"line": "C 1s", "atom": "C6", "which_is": "C in C4H10O2Sb, bonded to 3 H and C", "atoms_like_it_with_itself": 2, "bond_lengths_ang": {"H": [1.09, 1.09, 1.09], "C": [1.51]}, "height_over_the_clean_face's_outermost_heavy_atom_ang": 1.9, "doubt": "Its energy was slow to settle, probably as electrons drifted into a level that the hole pulls down. So every functional's value may include some or all of that transfer, and a measured line may be split, or lie higher. ", "binding_energy_eV": {"r²SCAN": 290.02, "HSE06": 290.01, "PBEsol": 290.05}, "shifts": [{"from": "free Sb(OEt)3's C bonded to 3 H and C", "eV": {"r²SCAN": -0.41, "HSE06": -0.42, "PBEsol": -0.41}, "initial-state_part_in_r²SCAN_eV": 0.16, "final-state_part_in_r²SCAN_eV": -0.57}], "in_r²SCAN": {"bader_charge_without_and_with_the_hole_e": [-0.02, -1.09], "species'_gain_of_bader_electrons_with_the_hole": 0.06, "range_of_the_like_atoms'_initial-state_shifts_from_this_one_eV": [0.0, 0.31], "correction_for_the_hole's_images_already_included_eV": 2.25}}, {"line": "O 1s", "atom": "O7", "which_is": "surface O bonded to Si, and to Sb of the species", "atoms_like_it_with_itself": 1, "bond_lengths_ang": {"Si": [1.6], "species Sb": [1.95]}, "height_over_the_clean_face's_outermost_heavy_atom_ang": -0.3, "doubt": "Its energy was slow to settle, probably as electrons drifted into a level that the hole pulls down. So every functional's value may include some or all of that transfer, and a measured line may be split, or lie higher. ", "binding_energy_eV": {"r²SCAN": 537.01, "HSE06": 536.97, "PBEsol": 537.05}, "shifts": [{"from": "the substrate's own line", "eV": {"r²SCAN": -0.96, "HSE06": -0.98, "PBEsol": -0.89}, "initial-state_part_in_r²SCAN_eV": -0.33, "final-state_part_in_r²SCAN_eV": -0.63}], "in_r²SCAN": {"bader_charge_without_and_with_the_hole_e": [-1.47, -0.85], "correction_for_the_hole's_images_already_included_eV": 2.08}}], "agreement_of_the_functionals": {"shifts_whose_sign_they_agree_on": 9, "shifts_whose_sign_they_disagree_on": 0, "their_mean_span": "0.07 eV, or 15% of the shifts' mean size"}, "clean_face's_top_atoms'_binding_energies_in_r²SCAN_eV": ["O bonded to H and Si, 0.3 Å deep: 538.52", "O bonded to 2 Si, 1.3 Å deep: 538.13", "O bonded to 2 Si, 1.9 Å deep: 538.04", "O bonded to 2 Si, 2.9 Å deep: 537.98"], "structure": {"about": "In Å, with z along the outward normal. The atoms with lines are numbered, and the rest of the species and the slab's nearest atoms follow.", "cell_ang": [[12.857, 0.0, 0.0], [-2.052, 12.692, 0.0], [0.0, 0.0, 22.0]], "atoms": ["Sb1 0.00 0.00 0.00", "O2 -1.71 0.12 0.91", "O3 0.35 1.95 -0.07", "C4 -2.76 0.99 0.47", "C5 1.46 2.49 0.68", "C6 -4.07 0.25 0.50", "O7 -0.81 0.13 -1.77", "C 1.96 3.75 0.00", "H 2.28 3.54 -1.02", "H 1.18 4.51 -0.04", "H 2.81 4.15 0.55", "H 2.26 1.75 0.73", "H 1.13 2.71 1.70", "H -4.28 -0.11 1.51", "H -4.05 -0.61 -0.17", "H -4.88 0.91 0.19", "H -2.56 1.34 -0.55", "H -2.78 1.86 1.13", "Si -0.92 -0.56 -3.21", "H -0.61 3.01 -0.89", "H -3.38 3.30 -1.44", "O -0.36 0.49 -4.31", "O 2.70 0.29 -1.42", "O -1.22 3.64 -1.36", "O -0.07 -1.94 -3.27", "O -2.44 -1.00 -3.57", "O 1.62 1.90 -3.18", "O -4.95 -1.14 -2.75", "O -4.30 3.29 -1.74", "O 0.46 5.26 -2.74", "O 4.20 2.06 -2.75", "O -3.77 1.20 -3.31", "O 2.98 5.43 -3.43", "Si 2.94 1.05 -2.85", "H 2.97 -0.64 -1.39", "Si 0.43 1.90 -4.29", "Si -0.82 4.26 -2.79", "Si -4.56 2.60 -3.20", "Si -3.91 -0.35 -3.72", "O -6.57 -2.85 -1.42"]}, "run_times": ["the ground state of a slab in VASP, in PBEsol and then r²SCAN and then HSE06, with its answer to a field (128 atoms): 3,055 s on 16 vCPUs (Intel Xeon).", "a core hole of a slab in VASP, in PBEsol and then r²SCAN and then HSE06, 7 runs (128 atoms): 1,333 to 1,983 s each on 16 vCPUs (AMD EPYC, Intel Xeon)."]}